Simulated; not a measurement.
{"formula": "Pb4ScSb3O13", "space_group": "R3m", "property": "Bader charges", "method": {"name": "r²SCAN, with Bader's analysis of the density", "program": "our DFT code", "known_error": "In our tests on over 100 crystals, our DFT code's and VASP's mean charges of an element differed by 0.01 e in the median, and by about 0.3 e at most, in perchlorates, where our DFT code's match a calculation with all the electrons."}, "notes": ["Sites are numbered by element in the order of the structure's list, and are given only where an element's atoms differ by 0.05 e or more.", "A Bader charge is not an oxidation state: in a salt it's usually smaller, and in an alloy it also counts how the atoms share the space.", "Our own script averages the atoms' charges, and gives any maximum of the density on a bond between two like atoms of a non-metal or metalloid to those atoms.", "The values leave out spin–orbit coupling.", "The remaining notes are on the crystal's structure and ground state.", "The gap in r²SCAN is typically 20 to 30% too narrow, by our tests.", "With spin–orbit coupling a gap in r²SCAN is usually too narrow, so it needn't be nearer the real one than the gap without."], "structure": {"cell": {"a": 7.489, "c": 18.316}, "sites": [["Pb", "3a", 0, 0, 0], ["Pb", "9b", 0.166, 0.834, 0.8361], ["Sc", "3a", 0, 0, 0.5021], ["Sb", "9b", 0.1662, 0.8338, 0.336], ["O", "3a", 0, 0, 0.1246], ["O", "9b", 0.1317, 0.8683, 0.6902], ["O", "9b", 0.1353, 0.8647, 0.4398], ["O", "9b", 0.1951, 0.8049, 0.2313], ["O", "9b", 0.2026, 0.7974, 0.9828]], "relaxed_in": "r²SCAN", "starting_structure": "a calculated one from the Materials Project"}, "values": {"mean_charges_e": {"Pb": 1.39, "Sc": 2.15, "Sb": 3.1, "O": -1.31}, "charges_of_unlike_sites_e": {"O1": -1.2, "O2": -1.32, "O3": -1.31, "O4": -1.31, "O5": -1.32}, "mean_basin_volumes_Å3": {"Pb": 21.5, "Sc": 8.4, "Sb": 8.9, "O": 13.5}}, "ground_state": {"method": "r²SCAN", "program": "our DFT code", "energy_above_hull_meV_per_atom": 0, "magnetic_order": "none"}, "run_times": {"this_property": ["Our DFT code, r²SCAN single point with Bader charges (21 atoms, 5×5×5 k-mesh): 39 s on 4 vCPUs (Intel Xeon)."]}}